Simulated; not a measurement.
{"step": "H2* → 2 H*", "covered_by": "PhEt*, 3 in the cell, or 1.9 a nm²", "abbreviations": {"PhEt": "ethylbenzene, C8H10"}, "face": "Ru(0001)", "about": "Part of a network of reactions for the thermal atomic layer deposition of Ru on itself. The slab was cut from the crystal at rev-vdW-DF2's lattice (a = 2.711, c = 4.276 Å), and is 6.4 Å thick, with its lowest 50% of atoms held. In rev-vdW-DF2's tests of this slab with Cl, CO and an adatom, a finer k-mesh than the energies' moved an energy of adsorption by up to 0.01 eV (0.5%), a wider cell (where the site was the same) by 0.01 eV (0.6%), and more held layers by 0.07 eV (3.3%), where the percentages are of those energies' mean size.", "method": "Plane-wave PAW DFT in our DFT code. rev-vdW-DF2 made the structures and vibrations, from starts that learned potentials proposed, and r²SCAN+rVV10, optB88-vdW and RPBE are single points on those structures. optB88-vdW is close kin to rev-vdW-DF2, so their agreement shows little. RPBE has no dispersion, so it binds large fragments too weakly, to the slab and to each other. A star marks what is adsorbed. Energies are electronic, with no zero-point energy unless they say so. PET-MAD ran with D3 dispersion. The slab is Ru100, with its lowest 50 atoms held, in a cell of 1.59 nm² by 25 Å, with a dipole correction. Its k-mesh is 2×2 shifted for structures and 3×3 shifted for energies, which are extrapolated from a Gaussian smearing of 0.2 eV. Each energy had a search for lower electronic states. rev-vdW-DF2's also tested for a magnet, and the other methods have spin only where it found one. In a bond or a structure the slab's atoms are marked (s) and the layer's (l), and z is from the slab's highest atom under the layer alone. Atoms count as bonded within 1.22 times the sum of their covalent radii plus 0.1 Å, and hollows of different stacking aren't told apart. Wavenumbers are with the slab held still, so by the reduced mass the stretch of a bond to one of its atoms is too low, by up to about half where that atom is much the lighter. The layer is held still too, so the stretch of a heavy atom's bond to one of its light atoms can be several times too low. The layer's copies are spectators, and whatever the equation names is added to them. Every structure has that same count, which stay whole on the slab but are arranged anew, and its energy is taken against the layer alone, as its own search arranged it, which needn't be the lowest way. What is added can squeeze the spectators into the rest of a small cell, which can cost more than on a wide face at this coverage. Only a metal atom that is added, bare or in a complex, may bond to spectators, and not if one of its ligands is their like. Any other bond to one counts as another species, and so as another step. Whether such a layer would form, or last at a process's temperature, isn't tested here. Each reactant and product is at its lowest found, in a cell of its own with the whole layer. But H2* was sought by landing the free molecule, so a lower form may lie behind a barrier. A path may pass through such a form, and the values still count from the given one.", "the_layer_alone_in_rev-vdW-DF2": {"copies_by_their_bonds": {"C to 1 Ru (×5)": 2, "C to 1 Ru (×6)": 1}}, "search": "The learned potential PET-MAD began 18 scans and 40 guesses with the bonds half made, tried tops in 64 further arrangements of the spectators, and refined the lowest. DFT tried 4 of its lowest paths, and a lower one may exist. Moves between sites, of the spectators too, are taken to be faster than the step.", "known_errors": ["Against 15 barriers of small molecules on Ru, Rh, Ir and NiAl, derived from measurements (three are those of functionals that match molecular beams, one of them RPBE), the mean absolute error was 0.41 eV (46% of the mean size) in rev-vdW-DF2, 0.50 (55%) in r²SCAN+rVV10, 0.35 (39%) in optB88-vdW and 0.16 (18%) in RPBE. On average rev-vdW-DF2 put the 7 from the gas 0.56 eV (77%) too low, the 5 splittings on the surface 0.29 eV (31%) too low and the 3 recombinations 0.28 eV (22%) too high. In rev-vdW-DF2, 29 differences between them of over 0.2 eV (0.87 on average) were 58% off, and 86% had the right sign. So rev-vdW-DF2 missed our pass mark (0.2 eV and 25%, with differences under 50% off and 85% right in sign). RPBE met it. Trends between faces are barely tested. No measured case had a halogen, a precursor or a large ligand, or was on Mo or a silicide.", "That check is of clean faces. Among spectators only two values were checked, water's binding among O on Ru and CO's barrier to burning among O on Rh (with 0.44 of a layer, against the measured 0.5), and the mean absolute error was 0.18 eV (20% of the mean size) in rev-vdW-DF2, 0.33 (37%) in r²SCAN+rVV10, 0.18 (21%) in optB88-vdW and 0.27 (30%) in RPBE. These are too few for a pass.", "A lower arrangement may exist. A fragment that is no step's reactant has seldom had such a start.", "Of 161 random states and tops on covered faces, a search twice as long from another seed found one lower by over 0.1 eV for 29 (18%), by 1.12 eV at most, and only a higher one for 25. It found one for 1 of the 2 that had none.", "In 14 random cases with no spin in the narrower cells, VASP's r²SCAN+rVV10 gave the saddles' heights over their two ends within 0.008 eV of this program's on average (1.0% of their mean size), and 0.04 eV at worst."], "outcome": "The top is a saddle that was converged on DFT's forces, with a negative curvature along its mode. DFT relaxations from its two sides gave the structures before and after it. Those could stop at 0.05 eV/Å, so either may be a shelf and no true minimum.", "top_above_the_reactants_eV": {"covered": {"rev-vdW-DF2": 0.08, "r²SCAN+rVV10": 0.06, "optB88-vdW": 0.09, "RPBE": 0.25, "range": "0.19 eV, 158% of their mean size (0.03 eV without RPBE)"}, "clean": {"rev-vdW-DF2": 0.04, "r²SCAN+rVV10": 0.02, "optB88-vdW": 0.05, "RPBE": 0.04}}, "top_above_the_free_molecule_eV": {"covered": {"rev-vdW-DF2": -0.34, "r²SCAN+rVV10": -0.52, "optB88-vdW": -0.24, "RPBE": 0.18, "range": "0.70 eV, 219% of their mean size (0.28 eV without RPBE)", "signs": "differ, but only by RPBE's"}, "clean": {"rev-vdW-DF2": -0.49, "r²SCAN+rVV10": -0.67, "optB88-vdW": -0.39, "RPBE": -0.25}}, "top_above_the_products_eV": {"covered": {"rev-vdW-DF2": 0.74, "r²SCAN+rVV10": 0.71, "optB88-vdW": 0.81, "RPBE": 1.27, "range": "0.56 eV, 63% of their mean size (0.10 eV without RPBE)"}, "clean": {"rev-vdW-DF2": 0.75, "r²SCAN+rVV10": 0.79, "optB88-vdW": 0.72, "RPBE": 0.7}}, "reaction_energy_eV": {"covered": {"rev-vdW-DF2": -0.66, "r²SCAN+rVV10": -0.65, "optB88-vdW": -0.73, "RPBE": -1.02, "range": "0.37 eV, 48% of their mean size (0.08 eV without RPBE)", "signs": "agree"}, "clean": {"rev-vdW-DF2": -0.71, "r²SCAN+rVV10": -0.77, "optB88-vdW": -0.67, "RPBE": -0.66}}, "rise_of_the_top_from_the_clean_face_eV": {"rev-vdW-DF2": 0.15, "r²SCAN+rVV10": 0.15, "optB88-vdW": 0.15, "RPBE": 0.43, "range": "0.28 eV, 127% of their mean size (0.00 eV without RPBE)", "signs": "agree"}, "entrance": "PET-MAD pressed the molecule through the layer onto the slab and lifted it off in several ways, and DFT relaxed only the highest point of the lowest one or two, with the height of its centre held and springs that keep its bonds from stretching far, which can raise it. A point whose layer then moved by over 0.8 Å is passed over, so the easiest way in may be lower. It lay 6.5 Å from the slab, and at -0.02 eV against the free molecule in rev-vdW-DF2. So no clear barrier over the gas was seen, but the potential may hide one further in. The layer moved by up to 0.5 Å in that relaxation, so a point further in may lie higher.", "rates": {"about": "By transition-state theory, at kT/h over the highest in free energy of the top and the two sides, with no tunnelling, diffusion or count of equivalent paths. Where two fragments meet, a constant is per site, and is to be multiplied by both coverages. The adsorbate's atoms vibrate harmonically on a rigid slab, with imaginary modes and those under 50 cm⁻¹ raised to that, which understates the entropy of what is loosely bound. They leave out the layer's own vibrations and the entropy of its arrangements.", "°C": [200, 300, 400], "forward": {"rev-vdW-DF2_zero_point_change_to_the_top_eV": -0.04, "rev-vdW-DF2_prefactor_over_the_top_at_300_°C_per_s": "5.8e+12", "log10_rate_constant_per_s": {"rev-vdW-DF2": [12.4, 12.5, 12.5], "r²SCAN+rVV10": [12.5, 12.6, 12.7], "optB88-vdW": [12.3, 12.4, 12.5], "RPBE": [10.6, 11.0, 11.3], "range": [1.9, 1.6, 1.4], "range_without_RPBE": [0.2, 0.2, 0.2]}}, "backward": {"rev-vdW-DF2_zero_point_change_to_the_top_eV": -0.02, "rev-vdW-DF2_prefactor_over_the_top_at_300_°C_per_s": "2.1e+13", "log10_rate_constant_per_s": {"rev-vdW-DF2": [5.5, 7.0, 8.0], "r²SCAN+rVV10": [5.8, 7.2, 8.2], "optB88-vdW": [4.8, 6.3, 7.4], "RPBE": [-0.1, 2.3, 4.0], "range": [5.9, 4.9, 4.2], "range_without_RPBE": [1.0, 0.9, 0.8]}}, "from_the_gas": {"about": "Of an ideal gas that is trapped at every collision, and then either leaves or takes this step, on 15 sites a nm². It assumes a free way to where the path begins, which may be a ready hole in the layer, so the real chance may be orders of magnitude lower.", "collisions_per_site_and_s_at_10_Pa": [57000.0, 52000.0, 48000.0], "log10_chance_per_collision_if_the_way_in_is_free": {"rev-vdW-DF2": [0.0, 0.0, -0.1], "r²SCAN+rVV10": [0.0, 0.0, 0.0], "optB88-vdW": [-0.1, -0.1, -0.2], "RPBE": [-3.7, -3.3, -3.1], "range": [3.7, 3.3, 3.1], "range_without_RPBE": [0.1, 0.1, 0.2]}}}, "in_rev-vdW-DF2": {"apart": {"H2*": "H to 1 Ru (×2)", "H*": "H to 3 Ru"}, "along_the_path": {"before": {"eV_against_the_top_on_the_structures_mesh": -0.01, "parting_H1–H2_Å": 0.92, "bonded": "H to 1 Ru (×2)"}, "top": {"eV_against_the_top_on_the_structures_mesh": 0.0, "parting_H1–H2_Å": 1.06, "bonded": "H to 1 Ru (×2)"}, "after": {"eV_against_the_top_on_the_structures_mesh": -0.3, "parting_H1–H2_Å": 2.0, "bonded": "H to 3 Ru; H to 1 Ru"}}, "at_the_top": {"bonds_to_the_slab_Å": {"H1–Ru(s)": [1.67], "H2–Ru(s)": [1.68]}, "bader_charge_e": -0.14, "bader_charges_e": {"H1": -0.05, "H2": -0.09}, "work_function_eV": {"the_layer_alone": 3.49, "with_it": 3.46}, "wavenumbers_cm-1": "494i 362 432 461 1856 1921", "to_the_nearest_spectators_Å": ["H1–H(l) 2.08", "H2–H(l) 2.26", "H1–H(l) 2.31"], "structure_Å": "H1 0.00 0.00 1.36; H2 -0.44 0.93 1.59; Ru(s) -0.36 0.76 -0.08; H(l) 1.71 0.32 2.49; H(l) -0.96 2.95 2.48; H(l) 0.25 -2.06 2.37"}}, "notes": ["Some of the clean face's values are from a cell of another width."], "doubts": ["Some of these results are doubtful; see the notes after them."], "notes_on_the_results": {"doubts": ["In rev-vdW-DF2 1 of 5 starts of H2* didn't stay as they were. The lowest of those became 2 H*, 0.56 eV below the given state, which may be short-lived.", "On PET-MAD 9 of 40 starts of H2* on the clean face broke up, so it may split as it lands. Its state is only the lowest that stayed whole."]}, "run_times": ["a search for a fragment's layers with the learned potential PET-MAD (208 atoms): 3,954 s on 16 vCPUs (AMD EPYC).", "anneals by molecular dynamics, and relaxations with a learned potential, and not DFT (154 atoms): 134 s on one shared H100.", "relaxations with a learned potential, and not DFT (154 atoms): 1 s on one shared H100.", "rev-vdW-DF2 relaxation of a slab in our DFT code, 4 runs (154 atoms): 283 to 382 s each on 16 vCPUs (AMD EPYC).", "rev-vdW-DF2 single point on a slab in our DFT code, with a search for lower electronic states, 3 runs (154 to 156 atoms): 143 to 1,666 s each on 16 vCPUs (AMD EPYC, Intel Xeon).", "a search for a fragment's poses with the learned potential PET-MAD (102 atoms): 235 s on 16 vCPUs (AMD EPYC).", "a search for a step's saddles with the learned potential PET-MAD, 2 runs (102 to 156 atoms): 951 to 2,231 s each on 16 vCPUs (AMD EPYC, Intel Xeon).", "a search for a fragment's poses among spectators with the learned potential PET-MAD (156 atoms): 990 s on 16 vCPUs (Intel Xeon).", "rev-vdW-DF2 search for a saddle and its ends in our DFT code, with the learned potential PET-MAD choosing the steps (156 atoms): 2,891 s on 16 vCPUs (Intel Xeon).", "r²SCAN+rVV10 single point on a slab in our DFT code, with a search for lower electronic states, 2 runs (154 to 156 atoms): 309 to 355 s each on 16 vCPUs (AMD EPYC).", "optB88-vdW single point on a slab in our DFT code, with a search for lower electronic states, 2 runs (154 to 156 atoms): 100 to 202 s each on 16 vCPUs (AMD EPYC, Intel Xeon).", "RPBE single point on a slab in our DFT code, with a search for lower electronic states, 2 runs (154 to 156 atoms): 89 to 337 s each on 16 vCPUs (AMD EPYC, Intel Xeon).", "rev-vdW-DF2 force constants of an adsorbate by finite differences in our DFT code (156 atoms): 853 s on 16 vCPUs (Intel Xeon)."]}